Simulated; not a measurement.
{"material": "amorphous SiO₂/largely crystalline HfO₂ with an oxide layer of 50% Ba and 50% Dy", "family": "dipole layers between amorphous silica and largely crystalline hafnia", "design": {"dopant": "Dy", "codopant": "Ba", "share": 50}, "added_cations_1e14_per_cm2": {"Ba": 3.63, "Dy": 3.63}, "method": "Learned potentials made this structure. NEP89 quenched the two films, and PET-MAD relaxed them, and then, with every mass set to 25 u, melted the middle of the stack at 5000 K, held it at 3200 K for 4.5 ps, cooled it to 1400 K in 9 ps and then to 100 K, and relaxed it. r²SCAN in our DFT code at 500 eV (PAW, Γ point, dipole correction) then relaxed it for up to 12 steps, towards 0.12 eV/Å. Atoms tagged 0 stayed where the potentials put them, and those tagged 2 moved as one body. The undoped stacks' and crystalline oxides' values were calculated beforehand in our DFT code, with the same PAW files. A threshold shift is the vacuum step of a blank, which is the same stack with a layer of HfO₂, less this stack's. The learned potential is poor for open 4f shells, so it melted Y in place of Dy, and only the DFT relaxation tells the two apart. There Dy is trivalent, with its 4f electrons held in the core, so their levels are left out of the gap.", "check_against_measurements": "This method missed its check: for six elements, differences between mean shifts were 0.32 V off, where 0.25 was allowed and predicting no change gives 0.44. That supports a large change's direction, and not its size. The other quantities are unchecked. No measured shift was compared for Ba. Measured with Dy alone, in other stacks: about −0.25 V from a 1 nm cap, of which an unknown share reached the interface (Van Elshocht et al., Journal of Vacuum Science and Technology B 27, 209, 2009).", "limits": "There is no silicon channel, gate metal or fixed charge, and the layer was put at the interface by hand. The potentials have no explicit long-range electrostatics. PET-MAD's energies favour large dipoles more than r²SCAN's do, so it probably exaggerates differences between layers. The slab's free faces can set its gap. The melt's height is fixed by an assumed volume for each oxide, which the added thickness mostly repeats.", "note": "This is one small glass. Its step scatters from glass to glass by 0.6 to 1.2 V, depending on the layer, so only the mean of many is a prediction. A state's shares are as our DFT code divides it among the atoms, and another division would give other shares.", "caution": "Some of these results are doubtful; see the notes after them.", "zero_of_the_shifts": "The blank only adds HfO₂ to HfO₂, which should shift nothing, yet its vacuum step lies 0.26 ± 0.05 V from that of the stack with no layer, for an unknown cause. So the zero of these shifts is unsure by about that much, and those from the blank were mostly more negative than the measured ones.", "threshold_shift_of_all_cells_V": {"mean": -0.98, "standard_error": 0.08, "cells": 128, "mean_from_the_stack_with_no_layer": -0.715}, "r2SCAN": {"vacuum_step_hafnia_less_silica_eV": 0.009, "slab_gap_eV": 3.826, "highest_filled_state_shares": {"O": 0.94, "Si": 0.0, "Hf": 0.04, "Ba": 0.02, "Dy": 0.0}, "lowest_empty_state_shares": {"O": 0.64, "Si": 0.22, "Hf": 0.01, "Ba": 0.04, "Dy": 0.09}, "threshold_shift_V": -1.111, "largest_force_left_eV_per_angstrom": 0.261, "dopants": {"Ba": {"effective_coordination_number": 6.49, "oxygen_bond_angstrom": 2.743, "share_of_its_oxygens_on_Si": 0.48, "share_of_its_oxygens_on_Hf": 0.52}, "Dy": {"effective_coordination_number": 5.26, "oxygen_bond_angstrom": 2.249, "share_of_its_oxygens_on_Si": 0.79, "share_of_its_oxygens_on_Hf": 0.32}}, "Si_O_Si_bridges": 41, "oxygens_on_one_Si": 14, "O_O_bonds": 0}, "structure_from_the_learned_potentials": {"cell_angstrom": [10.5, 10.5, 29.0], "elements": "O Si O Si O O Si Si O Si O Si O O O O Si O O O O Si Si O O O Si O O O O O Si O O O O Si O O O O Si O O Si Si Si O O O Si O O Si O O O O O O Si Si O O O O O Si Si Si Si O O O O O Hf O Hf O Hf O O O O Hf O O O Hf O O O Hf Hf O O O O O Hf O O O Hf O O O O O Hf Hf Hf Hf Hf Hf O O Hf O O O O Hf Hf O Hf O O Hf O Hf O O O O Hf Hf Hf O O O O Ba O O O O O Ba Dy Ba O O O O Dy Ba Dy Dy O", "tags": "110001111000001110101000011001101010100010010100000011001001111111111100121211121111221212211211111221221222122112122122212212122222111122121211111111111111111111", "positions_angstrom": [[2.454, 7.666, 12.704], [6.633, 2.403, 10.911], [5.775, 4.204, 5.324], [0.482, 7.724, 5.967], [7.397, 4.171, 7.334], [2.875, 3.584, 9.738], [6.577, 9.944, 11.489], [3.115, 4.952, 13.746], [3.879, 0.777, 14.259], [7.151, 4.893, 5.887], [1.87, 5.605, 8.202], [2.647, 4.184, 8.213], [4.549, 8.046, 6.225], [10.038, 4.964, 7.198], [5.226, 3.215, 10.697], [7.654, 5.19, 9.802], [6.633, 6.453, 9.493], [0.224, 9.252, 5.423], [7.8, 7.574, 9.268], [6.677, 8.81, 7.338], [6.115, 1.004, 11.531], [1.114, 0.074, 5.875], [10.056, 5.0, 5.567], [2.691, 8.866, 8.128], [0.391, 0.531, 7.243], [0.384, 7.094, 14.291], [3.819, 2.391, 10.47], [0.072, 7.45, 7.542], [1.223, 1.496, 5.094], [10.252, 6.17, 9.716], [1.497, 0.331, 9.857], [8.544, 4.627, 5.063], [2.879, 10.093, 9.434], [0.797, 4.043, 5.087], [10.475, 1.752, 11.852], [3.434, 2.932, 5.378], [6.662, 9.766, 9.846], [5.918, 7.465, 6.856], [4.088, 4.281, 7.477], [10.306, 6.548, 5.085], [4.306, 5.568, 12.866], [8.363, 1.619, 7.428], [0.286, 5.98, 8.223], [0.246, 9.682, 11.769], [2.669, 10.062, 5.928], [9.035, 5.525, 10.621], [9.507, 0.617, 8.051], [7.537, 9.067, 8.683], [5.611, 6.534, 8.148], [2.092, 7.518, 5.915], [8.942, 9.605, 8.156], [4.738, 3.371, 6.281], [7.163, 2.405, 9.403], [3.811, 1.042, 9.496], [7.131, 2.637, 7.818], [1.788, 3.089, 7.34], [9.819, 4.143, 10.95], [5.706, 2.26, 7.051], [6.842, 6.506, 5.919], [8.655, 6.417, 11.922], [5.731, 6.671, 10.783], [0.171, 0.471, 10.816], [4.258, 2.215, 13.62], [5.832, 2.486, 13.872], [3.499, 1.993, 12.054], [2.66, 6.085, 14.92], [7.998, 9.744, 12.172], [3.398, 9.164, 10.606], [1.985, 7.466, 14.244], [9.518, 3.03, 12.054], [1.808, 2.898, 5.703], [3.081, 8.616, 6.563], [0.113, 5.351, 18.133], [1.931, 9.018, 23.933], [7.81, 3.182, 19.033], [5.432, 9.016, 23.929], [5.489, 5.228, 20.263], [0.093, 6.431, 19.782], [8.873, 8.55, 16.676], [3.682, 2.618, 23.495], [1.044, 3.847, 16.102], [3.607, 1.341, 19.547], [0.115, 0.217, 18.091], [7.857, 2.994, 16.274], [3.684, 4.088, 22.104], [7.184, 4.087, 22.113], [0.321, 4.95, 14.703], [1.94, 6.575, 23.878], [1.893, 5.642, 20.295], [0.181, 4.091, 22.117], [7.181, 2.614, 23.5], [5.478, 9.132, 12.451], [5.489, 0.016, 20.267], [8.931, 6.574, 23.885], [3.804, 6.127, 19.762], [0.355, 1.344, 19.756], [4.019, 10.379, 18.093], [5.0, 7.58, 19.254], [1.967, 2.711, 19.845], [1.935, 3.767, 23.925], [7.186, 1.362, 21.914], [5.667, 9.324, 18.466], [3.69, 6.616, 21.919], [0.174, 1.365, 21.919], [8.831, 5.617, 20.283], [5.434, 5.205, 22.401], [0.179, 9.336, 22.12], [7.184, 6.614, 21.923], [6.128, 8.405, 16.663], [3.68, 9.336, 22.113], [8.93, 3.765, 23.933], [7.621, 7.081, 16.066], [1.728, 3.832, 18.082], [3.683, 7.867, 23.506], [9.08, 9.482, 18.41], [0.181, 7.87, 23.513], [8.932, 5.206, 22.409], [1.95, 0.175, 20.268], [5.433, 1.322, 23.865], [7.182, 7.866, 23.509], [3.68, 1.361, 21.914], [8.951, 0.416, 20.205], [7.184, 9.334, 22.115], [5.433, 6.572, 23.879], [8.92, 4.052, 17.639], [0.18, 2.618, 23.503], [5.27, 2.444, 19.464], [5.433, 10.45, 22.396], [0.184, 6.617, 21.928], [8.93, 9.017, 23.937], [1.93, 10.453, 22.402], [5.429, 3.764, 23.926], [7.068, 6.491, 19.706], [7.458, 5.769, 17.838], [3.321, 5.174, 18.12], [7.701, 7.982, 14.217], [1.93, 1.326, 23.87], [8.93, 10.454, 22.403], [7.045, 1.517, 19.759], [1.935, 5.207, 22.403], [10.38, 2.822, 18.387], [8.928, 1.323, 23.876], [9.048, 5.373, 15.64], [3.099, 2.363, 17.666], [3.122, 6.482, 10.654], [9.63, 3.631, 13.563], [2.417, 8.892, 14.83], [1.656, 4.742, 13.066], [3.542, 3.494, 14.374], [7.84, 2.873, 11.94], [6.718, 10.412, 15.099], [6.132, 6.884, 12.958], [5.301, 3.723, 17.251], [7.194, 0.248, 18.113], [9.626, 0.956, 9.647], [10.362, 8.232, 19.267], [6.464, 5.717, 14.825], [9.442, 8.259, 12.856], [2.09, 0.363, 16.399], [7.522, 3.881, 14.414], [3.258, 9.713, 12.737], [7.493, 8.355, 19.308]]}, "structure_after_r2SCAN": {"cell_angstrom": [10.5, 10.5, 29.0], "elements": "O Si O Si O O Si Si O Si O Si O O O O Si O O O O Si Si O O O Si O O O O O Si O O O O Si O O O O Si O O Si Si Si O O O Si O O Si O O O O O O Si Si O O O O O Si Si Si Si O O O O O Hf O Hf O Hf O O O O Hf O O O Hf O O O Hf Hf O O O O O Hf O O O Hf O O O O O Hf Hf Hf Hf Hf Hf O O Hf O O O O Hf Hf O Hf O O Hf O Hf O O O O Hf Hf Hf O O O O Ba O O O O O Ba Dy Ba O O O O Dy Ba Dy Dy O", "tags": "110001111000001110101000011001101010100010010100000011001001111111111100121211121111221212211211111221221222122112122122212212122222111122121211111111111111111111", "positions_angstrom": [[2.805, 7.731, 12.575], [6.494, 2.38, 10.838], [5.775, 4.204, 5.324], [0.482, 7.724, 5.967], [7.397, 4.171, 7.334], [2.773, 3.626, 9.72], [6.466, 9.982, 11.466], [2.808, 4.936, 13.425], [3.764, 0.901, 14.116], [7.151, 4.893, 5.887], [1.87, 5.605, 8.202], [2.647, 4.184, 8.213], [4.549, 8.046, 6.225], [10.038, 4.964, 7.198], [5.129, 3.215, 10.528], [7.623, 5.199, 9.853], [6.628, 6.476, 9.546], [0.224, 9.252, 5.423], [7.805, 7.577, 9.276], [6.677, 8.81, 7.338], [5.895, 1.001, 11.39], [1.114, 0.074, 5.875], [10.056, 5.0, 5.567], [2.691, 8.866, 8.128], [0.391, 0.531, 7.243], [0.389, 7.206, 14.012], [3.719, 2.413, 10.331], [0.072, 7.45, 7.542], [1.223, 1.496, 5.094], [10.252, 6.064, 9.708], [1.504, 0.244, 9.995], [8.544, 4.627, 5.063], [2.88, 10.141, 9.372], [0.797, 4.043, 5.087], [10.339, 1.547, 11.933], [3.434, 2.932, 5.378], [6.662, 9.759, 9.837], [5.918, 7.465, 6.856], [4.088, 4.281, 7.477], [10.306, 6.548, 5.085], [3.961, 5.25, 12.358], [8.363, 1.619, 7.428], [0.286, 5.98, 8.223], [-0.003, 9.441, 11.593], [2.669, 10.062, 5.928], [9.082, 5.346, 10.612], [9.507, 0.617, 8.051], [7.537, 9.067, 8.683], [5.611, 6.534, 8.148], [2.092, 7.518, 5.915], [8.942, 9.605, 8.156], [4.738, 3.371, 6.281], [7.146, 2.38, 9.382], [3.689, 1.128, 9.272], [7.131, 2.637, 7.818], [1.788, 3.089, 7.34], [9.726, 3.857, 10.745], [5.706, 2.26, 7.051], [6.842, 6.506, 5.919], [8.934, 6.116, 12.002], [5.71, 6.763, 10.812], [0.078, 0.336, 10.817], [4.018, 2.318, 13.399], [5.554, 2.716, 13.498], [3.308, 1.968, 11.861], [2.752, 6.185, 14.567], [7.859, 9.91, 12.226], [3.565, 9.264, 10.478], [1.992, 7.56, 14.004], [9.393, 2.864, 11.964], [1.808, 2.898, 5.703], [3.081, 8.616, 6.563], [-0.478, 5.458, 17.584], [1.299, 9.046, 23.344], [7.25, 3.195, 18.557], [4.799, 9.043, 23.34], [4.858, 5.32, 19.672], [-0.522, 6.523, 19.224], [8.308, 8.785, 16.001], [3.05, 2.646, 22.906], [0.721, 4.039, 15.695], [3.011, 1.394, 19.004], [-0.495, 0.345, 17.485], [7.44, 3.114, 15.777], [3.052, 4.116, 21.515], [6.551, 4.114, 21.524], [-0.069, 5.097, 14.349], [1.308, 6.602, 23.288], [1.268, 5.616, 19.659], [-0.451, 4.118, 21.527], [6.548, 2.641, 22.91], [5.313, 9.28, 12.411], [4.877, 0.032, 19.671], [8.298, 6.602, 23.295], [3.204, 6.263, 19.199], [-0.239, 1.403, 19.201], [3.386, 10.459, 17.51], [4.439, 7.678, 18.692], [1.375, 2.755, 19.409], [1.303, 3.794, 23.336], [6.553, 1.389, 21.324], [5.027, 9.409, 17.829], [3.057, 6.644, 21.33], [-0.459, 1.392, 21.329], [8.221, 5.674, 19.684], [4.802, 5.233, 21.812], [-0.453, 9.364, 21.53], [6.552, 6.642, 21.333], [5.537, 8.481, 16.045], [3.048, 9.364, 21.523], [8.297, 3.793, 23.344], [7.083, 7.158, 15.674], [1.19, 3.985, 17.737], [3.05, 7.895, 22.917], [8.512, 9.58, 17.838], [-0.451, 7.897, 22.924], [8.299, 5.234, 21.82], [1.324, 0.2, 19.676], [4.8, 1.35, 23.276], [6.549, 7.894, 22.92], [3.048, 1.389, 21.324], [8.345, 0.421, 19.612], [6.551, 9.361, 21.526], [4.8, 6.6, 23.29], [8.351, 4.137, 17.231], [-0.452, 2.646, 22.914], [4.685, 2.491, 18.928], [4.8, 10.478, 21.807], [-0.449, 6.644, 21.338], [8.297, 9.045, 23.348], [1.298, 10.481, 21.813], [4.796, 3.792, 23.337], [6.443, 6.595, 19.17], [6.88, 5.809, 17.344], [2.804, 5.284, 17.577], [7.202, 7.743, 13.735], [1.297, 1.354, 23.281], [8.297, 10.481, 21.814], [6.419, 1.541, 19.198], [1.302, 5.234, 21.814], [9.846, 2.938, 17.891], [8.295, 1.351, 23.287], [8.605, 5.574, 15.157], [2.499, 2.475, 17.235], [3.106, 6.695, 10.332], [9.434, 3.544, 13.422], [2.241, 9.047, 14.548], [1.32, 4.876, 12.825], [3.152, 3.49, 14.142], [7.711, 2.769, 11.866], [6.579, 10.663, 14.786], [5.226, 7.015, 13.006], [4.741, 3.851, 16.687], [6.574, 0.327, 17.501], [9.656, 0.968, 9.621], [9.794, 8.302, 18.62], [5.87, 5.712, 14.647], [9.126, 8.147, 12.828], [1.49, 0.684, 15.796], [7.217, 4.117, 13.963], [3.175, 9.916, 12.58], [6.921, 8.411, 18.637]]}, "notes_on_the_results": {"known_limit": "Where our DFT code holds a lanthanide's 4f shell in the core, it uses pslibrary's PAW files with an added f projector. That projector was set by agreement with VASP, so a repeat in VASP isn't wholly independent. "}, "run_times": ["melt and quench of 2 cells with the learned potential PET-MAD, 64 runs (162 atoms): 2,044 to 5,319 s each on 4 vCPUs (AMD EPYC, Intel Xeon).", "r²SCAN relaxation in our DFT code, 128 runs (162 atoms): 120 to 1,355 s each on 16 vCPUs (AMD EPYC, Intel Xeon).", "HSE06 single point in our DFT code, 4 runs (162 atoms): 487 to 841 s each on 16 vCPUs (AMD EPYC)."]}